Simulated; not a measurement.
{"formula": "Fe3PdSb8", "space_group": "P2/m", "property": "altermagnetism and spin splitting", "method": {"name": "r²SCAN", "program": "dft", "known_error": "Its classing of a given order agreed with a second analysis for all 137 antiferromagnets in our tests, so it is as sure as the calculated order and structure."}, "notes": ["The values leave out spin–orbit coupling.", "The remaining notes are on the crystal's structure and ground state.", "r²SCAN puts the magnetic metals Cr, Fe and Co too low in energy beside many of their compounds, so one that has been made can seem unstable, most of all where that element is among its competing phases.", "r²SCAN can give a metal moments that are too large, or that the real one lacks, and can choose the wrong order."], "caution": "The crystal's structure or ground state is in some doubt; see the notes after the results.", "structure": {"cell": {"a": 5.711, "b": 3.428, "c": 13.122, "beta": 89.89}, "sites": [["Fe", "1a", 0, 0, 0], ["Fe", "2n", 0.4996, 0.5, 0.7517], ["Pd", "1c", 0, 0, 0.5], ["Sb", "2m", 0.1994, 0, 0.6876], ["Sb", "2m", 0.2039, 0, 0.1791], ["Sb", "2n", 0.305, 0.5, 0.9282], ["Sb", "2n", 0.3199, 0.5, 0.4242]], "relaxed_in": "r²SCAN", "starting_structure": "a calculated one, made by putting other elements into a structure from the Materials Project or the Crystallography Open Database and relaxing it with the learned potential PET-OMat"}, "values": {"is_altermagnet": false, "largest_spin_moment_within_a_sphere_μB": 2.02}, "ground_state": {"method": "r²SCAN", "program": "dft", "energy_above_hull_meV_per_atom": 58, "magnetic_order": "antiferromagnetic", "kind_of_order_is_decided_in_this_method": false}, "notes_on_the_results": {"notes": ["In the calculated order, spins are parallel out to 3.43 Å, and opposed in half of the Fe1–Fe2 pairs at 4.66 Å and in all of the Fe1–Fe1 pairs at 5.71 Å. An element's sites are numbered as they come in the structure. The real crystal's pattern can be another.", "It isn't an altermagnet, since a translation takes one spin's atoms to the other's, which makes the two spins' bands the same at every k-point. None of the orders that were searched is one.", "The remaining notes are on the crystal's structure and ground state.", "The magnetic order is undecided, since the lowest states are too close to rank with confidence."]}}